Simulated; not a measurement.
{"title": "Au dissolved in orthorhombic MoN", "series": ["Au in conducting nitrides, between the sites", "Au in conducting nitrides, on a metal's site", "Au in conducting nitrides, on a non-metal's site", "Guests in orthorhombic MoN, between the sites", "Guests in orthorhombic MoN, on the Mo site", "Guests in orthorhombic MoN, on the N site"], "method": "Plane-wave PAW DFT in our DFT code, in a neutral periodic cell of the ideal crystal, of fixed size, at 0 K, with no zero-point energy or spin–orbit coupling. The learned potential PET-OMat-S 1.0 proposed starting structures, and gives none of the values. r²SCAN relaxed them with quicker settings: a 2×2×2 k-mesh, a smearing of 0.2 eV, coarser grids, larger cores for a host's late metals, and plane waves that fade out around 390 eV. r²SCAN's energies are single points at those structures, on a 7×7×6 mesh (interpolated from a coarser one) with that cutoff at 510 eV and a search for lower electronic and magnetic states, and are extrapolated from a smearing of 0.1 eV to none. PBEsol, RPBE and optB86b-vdW gave single points on the coarse mesh, with spin only where r²SCAN has moments and with those structures stretched to each one's own lattice, and take r²SCAN's correction for the mesh.", "definitions": "A solution energy is that of putting one guest atom in the crystal, and is positive where that costs energy. The guest comes from face-centred cubic Au. A removed host atom goes to a reservoir at either of two limits. Each is where the host meets that pure element (body-centred cubic Mo; N₂ gas) or, if that comes first, where the other element's vacancies cost nothing. Each method has its own limits, which are named as in r²SCAN. These are outer bounds, which ignore antisites, the host's other compounds and any that the guest would form. A relaxation volume is by how much the defect would swell the crystal at a fixed shape (which the bulk modulus also assumes), from the cell's pressure. The strain energy is roughly what that swelling would take off the solution energy, and hasn't been taken off. A route's highest saddle includes the making of any vacancy, and so is its activation energy in equilibrium, along its easiest direction. Routes and sites that aren't listed aren't compared, and may be lower.", "known_errors": "These solution energies haven't been checked against measurements. Interstitials' barriers in compounds haven't been checked against measurements. In compounds, activation energies were on average 51% off the measured ones, and 9 of 10 were too high. That misses our mark for the values. In tests, a final mesh 1.6 times as dense moved 9 solution energies by 0.03 eV on average (0.9% of their size, and 0.06 eV at most). Cells of twice the size moved 15 solution energies by 0.05 eV on average (1.4% of their size, and 0.19 eV at most). VASP in our DFT code's place moved 9 solution energies by 0.01 eV on average (0.3% of their size, and 0.03 eV at most).", "doubts": ["Some of these results are doubtful; see the notes after them."], "host": {"name": "orthorhombic MoN", "structure": "MnP type, a distortion of the NiAs stacking, as a model of the hexagonal δ phase, which is unstable at 0 K in r²SCAN", "space_group": "Pnma (62)", "r²SCAN lattice constants, Å": [5.619, 2.854, 5.016], "r²SCAN bulk modulus, GPa": 355, "supercell": "96 sites, at least 10.24 Å from their images", "formation energy, eV per atom": {"r²SCAN": -0.51, "PBEsol": -0.61, "RPBE": -0.22, "optB86b-vdW": -0.59}, "r²SCAN mean Bader charges, e": {"Mo": 1.48, "N": -1.48}, "r²SCAN chemical potentials, in eV from the pure elements'": {"Mo-rich": {"Mo": 0.0, "N": -1.03}, "N-rich": {"Mo": -1.03, "N": 0.0}}}, "sites": {"on the Mo site": {"solution energy, eV": {"against pure Mo": {"r²SCAN": 4.97, "PBEsol": 4.88, "RPBE": 4.6, "optB86b-vdW": 4.84}, "Mo-rich": {"r²SCAN": 4.97, "PBEsol": 4.88, "RPBE": 4.6, "optB86b-vdW": 4.84}, "N-rich": {"r²SCAN": 3.95, "PBEsol": 3.81, "RPBE": 4.16, "optB86b-vdW": 3.77}}, "agreement": "r²SCAN, PBEsol, RPBE and optB86b-vdW put its value against pure Mo from 4.60 to 4.97 eV, a spread of 7% of r²SCAN's value.", "in r²SCAN": {"guest's nearest atoms' distances, Å": {"N": [2.32, 2.32, 2.35, 2.35, 2.36, 2.45], "Mo": [2.76, 2.77, 2.82, 2.82, 2.92, 2.94]}, "guest's Bader charge, e": 0.32, "guest's Bader volume, Å³": 14.7, "guest's moment, μB": 0.0, "relaxation volume, Å³": 5.6, "those distances in the perfect crystal, Å": {"N": [2.15, 2.18, 2.18, 2.18, 2.18, 2.22], "Mo": [2.65, 2.65]}, "guest's distance from the site, Å": 0.03, "largest move of a host atom, Å": 0.23, "strain energy of the fixed cell, eV": 0.04, "atoms around the guest (x y z from it, Å)": "N 1.40 -1.50 -1.08; N -1.55 1.54 0.78; N 1.45 1.53 -1.04; N -1.61 -1.54 0.76; N 1.69 0.00 1.65; N -1.42 0.02 -1.99; Mo 0.03 -1.53 2.29; Mo 0.04 1.55 2.29; Mo 2.80 -0.04 -0.31; Mo -2.80 0.04 -0.32; Mo 0.03 -2.92 -0.03; Mo 0.02 2.94 -0.03; Mo 0.04 1.51 -2.80; Mo 0.05 -1.48 -2.82; N -1.25 0.01 3.19"}}, "on the N site": {"solution energy, eV": {"against pure N": {"r²SCAN": 7.51, "PBEsol": 7.17, "RPBE": 6.38, "optB86b-vdW": 7.12}, "Mo-rich": {"r²SCAN": 6.49, "PBEsol": 5.96, "RPBE": 5.94, "optB86b-vdW": 5.94}, "N-rich": {"r²SCAN": 7.51, "PBEsol": 7.03, "RPBE": 6.38, "optB86b-vdW": 7.01}}, "agreement": "r²SCAN, PBEsol, RPBE and optB86b-vdW put its value against pure N from 6.38 to 7.51 eV, a spread of 15% of r²SCAN's value.", "in r²SCAN": {"guest's nearest atoms' distances, Å": {"Mo": [2.44, 2.44, 2.44, 2.46, 2.46, 2.47], "N": [2.85, 2.86, 2.86, 2.88, 2.93, 2.98, 3.13, 3.17]}, "guest's Bader charge, e": -0.84, "guest's Bader volume, Å³": 16.6, "guest's moment, μB": 0.0, "relaxation volume, Å³": 16.3, "those distances in the perfect crystal, Å": {"Mo": [2.15, 2.18, 2.18, 2.18, 2.18, 2.22]}, "guest's distance from the site, Å": 0.05, "largest move of a host atom, Å": 0.42, "strain energy of the fixed cell, eV": 0.31, "atoms around the guest (x y z from it, Å)": "Mo -1.47 1.60 -1.12; Mo -1.45 -1.60 -1.14; Mo -1.45 0.04 1.97; Mo 1.58 -1.67 -0.88; Mo 1.59 1.66 -0.88; Mo 1.61 -0.08 1.88; N -0.04 2.85 -0.03; N -0.04 -2.85 -0.03; N 0.14 1.41 2.48; N 0.07 -1.42 2.50; N 0.11 1.44 -2.55; N 0.11 -1.46 -2.59; N -2.66 1.45 0.77; N -2.70 -1.44 0.84; N 2.76 -0.01 -1.76; N -2.83 -0.01 -1.75; N 2.94 1.41 0.82; N 2.95 -1.41 0.78"}}, "added, as an interstitial": {"solution energy, eV": {"r²SCAN": 9.55, "PBEsol": 9.08, "RPBE": 8.68, "optB86b-vdW": 9.0}, "agreement": "r²SCAN, PBEsol, RPBE and optB86b-vdW put it from 8.68 to 9.55 eV, a spread of 9% of r²SCAN's value.", "in r²SCAN": {"form": "The guest is on a site of N, 0.04 Å from its centre. Empty or shared site: N (3.4 Å from the guest). An atom of N (2.7 Å from the guest) lies off the sites, 1.35 Å from an atom of N. An atom of N (3.9 Å from the guest) lies off the sites, 1.35 Å from an atom of N.", "guest's nearest atoms' distances, Å": {"Mo": [2.44, 2.44, 2.45, 2.46, 2.47, 2.48], "N": [2.71, 2.84, 2.87, 2.91, 2.91, 2.92, 3.01, 3.14]}, "guest's Bader charge, e": -0.77, "guest's Bader volume, Å³": 16.3, "guest's moment, μB": 0.0, "relaxation volume, Å³": 25.7, "atoms around the guest (x y z from it, Å)": "Mo -1.46 1.62 -1.10; Mo -1.46 -0.08 1.96; Mo -1.48 -1.62 -1.11; Mo 1.58 1.67 -0.88; Mo 1.48 -1.64 -1.13; Mo 1.54 0.20 1.93; N 2.19 -1.39 0.78; N -0.03 -2.83 -0.02; N -0.04 2.87 -0.01; N 0.03 1.44 2.53; N 0.13 -1.41 2.54; N 0.12 1.45 -2.53; N 0.01 -1.46 -2.63; N -2.68 -1.45 0.78; N -2.69 1.45 0.84; N 2.79 0.00 -1.72; N -2.82 0.02 -1.75; N 2.95 1.38 0.78", "strain energy of the fixed cell, eV": 0.76}}}, "compared": {"Mo-rich": {"lowest of these sites": {"r²SCAN": "Mo site", "PBEsol": "Mo site", "RPBE": "Mo site", "optB86b-vdW": "Mo site"}, "each route's highest saddle over the guest on its lowest site, or in a pair with a vacancy where that lies lower, eV": {"as an interstitial": {"r²SCAN": 8.02, "PBEsol": 7.64, "RPBE": 7.82, "optB86b-vdW": 7.45}, "by Mo vacancies": {"r²SCAN": 3.33, "PBEsol": 3.53, "RPBE": 3.26, "optB86b-vdW": 3.38}}, "such a pair's depth under the lowest site, with its vacancy paid for and with no clusters, eV": {"on Mo sites": {"r²SCAN": 0.22, "PBEsol": -0.04, "RPBE": 0.66, "optB86b-vdW": 0.0}}, "lowest of these routes": {"r²SCAN": "by Mo vacancies", "PBEsol": "by Mo vacancies", "RPBE": "by Mo vacancies", "optB86b-vdW": "by Mo vacancies"}}, "N-rich": {"lowest of these sites": {"r²SCAN": "Mo site", "PBEsol": "Mo site", "RPBE": "Mo site", "optB86b-vdW": "Mo site"}, "each route's highest saddle over the guest on its lowest site, or in a pair with a vacancy where that lies lower, eV": {"as an interstitial": {"r²SCAN": 10.07, "PBEsol": 9.73, "RPBE": 8.7, "optB86b-vdW": 9.6}, "by Mo vacancies": {"r²SCAN": 3.33, "PBEsol": 3.49, "RPBE": 3.26, "optB86b-vdW": 3.38}}, "such a pair's depth under the lowest site, with its vacancy paid for and with no clusters, eV": {"on Mo sites": {"r²SCAN": 1.25, "PBEsol": 1.03, "RPBE": 1.1, "optB86b-vdW": 1.07}}, "lowest of these routes": {"r²SCAN": "by Mo vacancies", "PBEsol": "by Mo vacancies", "RPBE": "by Mo vacancies", "optB86b-vdW": "by Mo vacancies"}}}, "notes_on_the_results": {"doubts": ["With the quicker settings the perfect supercell distorts by itself, and gains 0.07 eV. Its defects may distort it differently, so their energies are uncertain by about that much.", "The route as an interstitial has doubts, which its own record lists.", "The route by Mo vacancies has doubts, which its own record lists."]}, "run_times": ["r²SCAN relaxation of the perfect supercell, in our DFT code (96 atoms): 48 s on 16 vCPUs (AMD EPYC).", "r²SCAN single points at the full cutoff, on the fine mesh with a search for lower electronic states, and on the coarse mesh, in our DFT code, 11 runs (96 to 97 atoms): 473 to 2,886 s each on 16 vCPUs (AMD EPYC, Intel Xeon).", "single points in PBEsol, RPBE, optB86b-vdW, in our DFT code, 4 runs (96 to 97 atoms): 63 to 955 s each on 8 vCPUs (AMD EPYC, AMD EPYC 9755, Intel Xeon).", "relaxations of a reference crystal or molecule in each functional, in our DFT code, 8 runs (1 to 8 atoms): 6 to 66 s each on 8 vCPUs (AMD EPYC, Intel Xeon).", "a search for single sites' forms with the learned potential PET-OMat-S 1.0, which only proposes structures, 2 runs (96 atoms): 55 to 92 s each on 4 vCPUs (AMD EPYC, Intel Xeon).", "r²SCAN relaxations of one site, in our DFT code, 2 runs (96 atoms): 87 to 247 s each on 8 vCPUs (AMD EPYC, Intel Xeon).", "a search for forms and paths with the learned potential PET-OMat-S 1.0, which only proposes structures (97 atoms): 1,374 s on 8 vCPUs (AMD EPYC).", "a stretch of the search for the lowest path, which is many r²SCAN relaxations and elastic bands, in our DFT code, 6 runs (97 atoms): 1,127 to 3,463 s each on 16 vCPUs (AMD EPYC, Intel Xeon)."]}